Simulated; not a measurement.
{"formula": "La2GeO2S3", "space_group": "Pnma", "property": "spin–orbit splittings at the band edges", "method": {"name": "r²SCAN with spin–orbit coupling", "program": "dft", "known_error": "In our tests on 11 semiconductors with no atom heavier than tellurium, r²SCAN's split-off energies were typically 5% under the measured ones (in Carrier and Wei, arXiv:cond-mat/0403409), while its gaps are usually too narrow, and its spin splittings have had only one test against measurement (Sakano et al., arXiv:1205.3005)."}, "notes": ["The bands, and so the gap, were made self-consistent with spin–orbit coupling, with no atom moved.", "The crystal has an inversion, which with time reversal keeps every level twofold, so no band's spins are split.", "Coordinates of k are in the reciprocal axes of the conventional cell.", "The remaining notes are on the crystal's structure and ground state.", "The gap in r²SCAN is typically 20 to 30% too narrow, by our tests."], "structure": {"cell": {"a": 5.839, "b": 18.302, "c": 5.919}, "sites": [["La", "8d", 0.2476, 0.066, 0.0032], ["Ge", "4c", 0.3496, 0.25, 0.4065], ["O", "8d", 0.0012, 0.001, 0.7484], ["S", "4c", 0.2374, 0.25, 0.0401], ["S", "8d", 0.2449, 0.1418, 0.5175]], "relaxed_in": "r²SCAN", "starting_structure": "a guess, made by putting other elements into another crystal's structure, and relaxing or resizing it with learned potentials"}, "values": {"r²SCAN_gap_without_the_coupling_eV": 2.75, "r²SCAN_gap_with_the_coupling_eV": 2.71, "valence_top_at": "Γ", "conduction_bottom_at": "near k = (0.44, 0, 0.44)", "valence_spin_splitting_meV": 0, "valence_spin_splitting_coefficient_α_eV_Å": 0, "conduction_spin_splitting_meV": 0, "conduction_spin_splitting_coefficient_α_eV_Å": 0}, "ground_state": {"method": "r²SCAN", "program": "dft", "energy_above_hull_meV_per_atom": 0, "magnetic_order": "none"}, "notes_on_the_results": {"notes": ["Without the coupling, neither edge is a threefold level that lies clear of the other bands, so no split-off energy is given."]}, "run_times": {"this_property": ["r²SCAN+SOC single point with band energies (32 atoms, 18 k-points, with a search for the band edges over many further k-points): 77 s on 16 vCPUs (AMD EPYC)."]}}